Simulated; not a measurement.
{"formula": "Mn4CoGaN2", "space_group": "P-6m2", "property": "relaxed structure and formation energy", "method": {"name": "r²SCAN", "program": "dft", "known_error": "On magnetic metals in our tests, it missed measured formation enthalpies by 0.08 eV per atom and volumes by 2% on average. Its competing phases and elements may have used any of our builds. Put on one zero, their energies agreed within 0.13 meV per atom in nine of ten, but about one magnetic run in fifty ended in another state."}, "notes": ["A learned potential took the relaxation's first steps, and DFT finished it. No distortion of lower symmetry was looked for, except any that an order of spins or orbitals brings, so the crystal may be unstable against one.", "The hull is built from a list of measured and predicted phases of these elements, in the same method. Most of those were relaxed by a learned potential and then loosely by DFT, which in a few left the potential's cell as it was.", "In our tests the cohesive energies of 22 transition metals missed by 0.4 eV per atom on average, and a compound carries its elements' errors in proportion.", "The states at the Fermi level are averaged over about 0.1 eV.", "A label such as Mn1 counts that element's sites, in the structure's order.", "Our list of phases has no other structure of this formula, so none was compared.", "r²SCAN can give a metal moments that are too large, or that the real one lacks, and can choose the wrong order.", "r²SCAN's large moments on Mn made several metals' volumes over 5% too large in our tests."], "structure": {"cell": {"a": 2.87, "c": 12.8}, "sites": [["Mn", "2g", 0, 0, 0.3338], ["Mn", "2h", "1/3", "2/3", 0.1519], ["Co", "1a", 0, 0, 0], ["Ga", "1d", "1/3", "2/3", 0.5], ["N", "2i", "2/3", "1/3", 0.2446]], "relaxed_in": "r²SCAN", "before_relaxation": {"source": "a calculated one from the Open Quantum Materials Database", "space_group": "P-6m2", "cell": {"a": 2.792, "c": 12.473}, "sites": [["Mn", "2g", 0, 0, 0.3354], ["Mn", "2h", "1/3", "2/3", 0.1564], ["Co", "1a", 0, 0, 0], ["Ga", "1d", "1/3", "2/3", 0.5], ["N", "2i", "2/3", "1/3", 0.2469]]}}, "values": {"formation_energy_eV_per_atom": -0.315, "energy_above_hull_meV_per_atom": 148, "cohesive_energy_eV_per_atom": 4.07, "band_gap_eV": 0.0, "states_at_fermi_level_per_eV_per_atom": 0.44, "unenhanced_sommerfeld_coefficient_mJ_per_K2_per_mol_of_atoms": 1.04, "density_g_per_cm3": 6.85, "volume_Å3_per_atom": 11.41, "magnetic_order": "antiferromagnetic", "kind_of_order_is_decided_in_this_method": true, "net_moment_μB_per_formula_unit": 0.0, "dimensions_of_bonding": 3, "is_polar": false, "nearest_neighbours_Å": {"Mn–N": 2.01, "Mn–Co": 2.55, "Mn–Ga": 2.7}, "neighbours": {"Mn1": "3 N at 2.01 Å, 3 Ga at 2.70 Å and 9 Mn (3 at 2.86 and 6 at 2.87 Å)", "Mn2": "3 N at 2.04 Å, 3 Co at 2.55 Å and 9 Mn (3 at 2.86 and 6 at 2.87 Å)", "Co": "6 Mn at 2.55 Å and 6 Co at 2.87 Å [anticuboctahedron]", "Ga": "6 Mn at 2.70 Å and 6 Ga at 2.87 Å [anticuboctahedron]", "N": "6 Mn (3 at 2.01 and 3 at 2.04 Å) [NMn₆ octahedron]"}, "lowest_mixture_of_other_formulas": [{"formula": "Mn3N2", "space_group": "I4/mmm", "share_of_atoms": 0.556, "formation_energy_eV_per_atom": -0.585, "structure_is_from": "the Materials Project"}, {"formula": "Mn2CoGa", "space_group": "Cmcm", "share_of_atoms": 0.296, "formation_energy_eV_per_atom": -0.277, "structure_is_from": "our own calculations"}, {"formula": "Mn4Co11Ga5", "space_group": "R-3m", "share_of_atoms": 0.093, "formation_energy_eV_per_atom": -0.213, "structure_is_by_analogy": true}, {"formula": "GaN", "space_group": "P6_3mc", "share_of_atoms": 0.056, "formation_energy_eV_per_atom": -0.653, "structure_is_from": "the Materials Project"}], "energy_above_that_mixture_meV_per_atom": 148}, "notes_on_the_results": {"notes": ["Through its 3 N, each Mn shares edges with 3 Mn, and corners with 9 Mn (Mn–N–Mn 90 to 179°). That count leaves out Co and Ga.", "The formation energy is relative to antiferromagnetic δ-Mn (lower in r²SCAN than its usual form), ferromagnetic fcc Co (lower in r²SCAN than its usual form), α-Ga and N₂ molecules.", "In its magnetic order, a distortion shifts atoms by up to 0.08 Å, which is averaged out in the structure that is given. Before that averaging, Mn2 has 3 N (1 at 2.01 and 2 at 2.05 Å); Mn1 has 3 N (1 at 1.99 and 2 at 2.02 Å)."]}, "run_times": {"relaxation_and_ground_state": ["The learned potential PET-OMat, first guess at the structure, which DFT may not use (8 atoms): 14 s on 4 vCPUs (AMD EPYC).", "r²SCAN single point, 22 runs (8 atoms): from 11 s (784 k-points, light settings) to 34 s (784 k-points, spin-polarised, light settings) on 4 vCPUs, summing to 7.5 min.", "r²SCAN single point, 21 runs (16 atoms, spin-polarised): from 7 s to 56 s (both of those: 392 k-points, light settings) on 16 vCPUs, summing to 6.7 min.", "r²SCAN relaxation, 5 runs (spin-polarised): from 11 s (8 atoms, 507 k-points, 6 steps) to 38 s (16 atoms, 240 k-points, 10 steps) on 16 vCPUs, summing to 2.2 min.", "r²SCAN single point, 3 runs (8 atoms, 588 k-points, spin-polarised, light settings): 31 s to 4.4 min each on 4 vCPUs, summing to 5.5 min.", "r²SCAN single point with band energies (16 atoms, 648 k-points, bands at 233 k-points, spin-polarised): 64 s on 16 vCPUs (AMD EPYC).", "Together these used 3.5 vCPU-hours."]}}